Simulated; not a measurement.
{"formula": "SrAu2ZnGa2", "space_group": "P-3m1", "property": "Mössbauer parameters", "of": {"nucleus": "197Au"}, "method": {"name": "r²SCAN", "program": "dft", "known_error": "Those of linear gold(I) were 11 to 38% too small, and those of square-planar gold(III) up to 1.9 mm/s off, most of all where the measured one is near zero."}, "notes": ["Spin–orbit coupling is left out, which can move the gradients at and beside Au. In our tests it moved some heavy elements' by next to nothing, and Bi's in Bi₂Se₃ by over half.", "The line was fitted to shifts from −1.47 to +2.45 mm/s, so one outside that range may be further off."], "values": {"sites": {"Au": {"isomer_shift_mm_per_s": null, "quadrupole_splitting_mm_per_s": 1.06, "Vzz_1e21_V_per_m2": 10.0, "asymmetry": 0, "Vzz_axis": "along c (towards a neighbouring Ga)"}}}, "structure": {"cell": {"a": 4.404, "c": 7.401}, "sites": [["Sr", "1a", 0, 0, 0], ["Au", "2d", "1/3", "2/3", 0.3231], ["Zn", "1b", 0, 0, 0.5], ["Ga", "2d", "1/3", "2/3", 0.7034]], "relaxed_in": "r²SCAN", "starting_structure": "a calculated one from the Alexandria database"}, "ground_state": {"method": "r²SCAN", "program": "dft", "energy_above_hull_meV_per_atom": 62, "magnetic_order": "none"}, "notes_on_the_results": {"notes": ["The parameters are for atoms at rest. Velocities are for the γ ray of 77.3 keV. The splitting has the sign of eQVzz, for the ground level's tabulated quadrupole moment Q of +547 mb (Stone, IAEA, INDC(NDS)-0833, 2021).", "At Au the isomer shift comes out as +4.49 mm/s.", "By Löwdin's projections in the DFT code, Au's d orbitals hold 9.61 electrons, and dxy + dx²−y² − (dxz + dyz)/2 − dz² is −0.04, with z along the axis of Vzz. These counts move charge from anions to cations, so they compare only between sites with like neighbours, and to about 0.03 electron. A positive imbalance makes Vzz more positive, but uneven p orbitals, which aren't counted, often outweigh it.", "The isomer shift is against a source in Pt, from the density at the nucleus by a straight line that is fitted to the measured shifts of 12 sites. It misses those by nearly a fifth of their range, so the shift isn't given as a value."]}, "run_times": {"this_property": ["r²SCAN single point with electric field gradients (6 atoms, 3,600 k-points): 33 s on 4 vCPUs (Intel Xeon).", "r²SCAN single point with electric field gradients on a coarser k-mesh as a check (6 atoms, 1,944 k-points): 22 s on 4 vCPUs (Intel Xeon).", "r²SCAN single point (6 atoms, 847 k-points): 20 s on 4 vCPUs (AMD EPYC).", "Together these used 5.0 vCPU-minutes."]}}